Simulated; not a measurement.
{"formula": "Sm", "space_group": "Fm-3m", "property": "orbital make-up of the electronic states", "method": {"name": "r²SCAN, with Löwdin's projections of the states", "program": "our DFT code", "known_error": "In our tests on 61 crystals, our DFT code and VASP agreed within 0.05 eV on a centre and 1 point on a share nine times in ten, but another choice of orbitals often changes a share by 10 to 60% of itself, and typically moves a centre by 0.1 eV, or by 0.3 for an early metal's d and 0.7 for a metal's p."}, "notes": ["Our DFT code projects the states on free atoms' orbitals, made orthogonal by Löwdin's method, and our own script averages over energy, so counts and shares are approximate.", "A shell's centre is the mean energy of the middle 80% of its filled states, over all its element's atoms, and its marks are the means around their 10% and 90% points. Its count includes its share of the bonds, so a formally empty shell has one too.", "Energies are from the Fermi level, and states are counted down to −17 eV. A shell may have gaps between its marks, so its centre is a mean and needn't be a level. Weight in a distant band can pull a mark far out, and the centre too.", "Densities of states are of both spins, and are converged to about 5%, except beside narrow peaks and in dips. Those at the Fermi level are averaged over about 0.1 eV, so beside a steep edge they take in its tail.", "The rest of the states lies in shells that aren't named, such as most elements' outer s, or in no orbital, as between the atoms. Most metals' empty p shells aren't projected on, so their neighbours' counts and shares take in part of that weight.", "The d shell of Sm is wide enough to take in part of the neighbours' states, so its weight in the filled states and at the Fermi level can be too high.", "The remaining notes are on the crystal's structure and ground state.", "Sm is calculated as trivalent, with its 4f electrons held in the core, so their moment and levels are left out. Its PAW file is pslibrary's, regenerated with an added f projector that was set by agreement with VASP."], "values": {"filled_shells": {"Sm 5d": {"electrons_per_atom": 2.2, "centre_eV": -0.92, "lower_mark_eV": -1.8, "upper_mark_eV": -0.2}}, "states_at_the_fermi_level_per_eV_per_atom": 1.24, "mean_states_per_eV_per_atom_in_ranges_from_the_fermi_level": {"−1.5 to 0 eV": 1.28, "−0.3 to 0 eV": 1.52, "0 to 0.3 eV": 1.15, "0 to 1.5 eV": 1.51}, "shares_at_the_fermi_level_percent": {"Sm 5d": 93, "the rest": 7}, "states_at_the_fermi_level_per_eV_per_atom_of_its_element": {"Sm 5d": 1.16}}, "structure": {"cell": {"a": 5.133}, "sites": [["Sm", "4a", 0, 0, 0]], "relaxed_in": "r²SCAN", "starting_structure": "a calculated one from the Open Quantum Materials Database"}, "ground_state": {"method": "r²SCAN", "program": "our DFT code", "energy_above_hull_meV_per_atom": 15, "magnetic_order_without_4f_moments": "none"}, "notes_on_the_results": {"notes": ["Within 1.5 eV of the Fermi level the density of states, per eV and atom and averaged over about 0.1 eV, is highest (1.90) at +1.10 eV. Within 1.5 eV of the Fermi level it is lowest (0.96) at −0.50 eV.", "The remaining notes are on the crystal's structure and ground state.", "The crystal lies 15 meV per atom above another structure of this formula, a measured one (COD 1540173) in space group P6_3/mmc."]}, "run_times": {"this_property": ["Our DFT code, r²SCAN single point with density of states (1 atom, 12×12×12 k-mesh, 22×22×22 k-mesh for the density of states): 5 s on 4 vCPUs (AMD EPYC)."]}}